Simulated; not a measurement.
{"formula": "C7H6N6O6", "space_group": "P-1", "property": "band gap", "method": {"name": "HSE06, without phonons or spin–orbit coupling, but for the values that name the coupling", "program": "dft", "known_error": ""}, "notes": ["HSE06's band edges were sought on its k-mesh, at points where the ground state's bands lie at or near their edges, and where its own levels pointed to a narrower gap. So a place that symmetry doesn't fix is usually taken from those bands, and is only rough.", "Coordinates of k are in the reciprocal axes of the conventional cell."], "values": {"band_gap_eV": 2.71, "gap_type": "indirect", "valence_top_at": "near k = (−0.5, 0.26, 0.34)", "conduction_bottom_at": "zone-boundary point k = (0, 0, 0.5)", "least_direct_gap_eV": 2.77, "least_direct_gap_at": "Γ", "band_gap_with_spin_orbit_eV": 2.71}, "structure": {"cell": {"a": 7.445, "b": 7.6, "c": 8.922, "alpha": 104.16, "beta": 94.47, "gamma": 100.8}, "sites": [["C", "2i", 0.0596, 0.2523, 0.0953], ["C", "2i", 0.0576, 0.7208, 0.2099], ["C", "2i", 0.12, 0.8303, 0.9739], ["C", "2i", 0.127, 0.3548, 0.8705], ["C", "2i", 0.1768, 0.8109, 0.1182], ["C", "2i", 0.1837, 0.3483, 0.0184], ["C", "2i", 0.2361, 0.798, 0.4573], ["H", "2i", 0.1785, 0.0467, 0.4466], ["H", "2i", 0.2176, 0.9003, 0.9123], ["H", "2i", 0.3238, 0.4105, 0.0732], ["H", "2i", 0.3097, 0.5753, 0.5109], ["H", "2i", 0.3535, 0.0613, 0.5891], ["H", "2i", 0.4194, 0.7877, 0.637], ["O", "2i", 0.0143, 0.1333, 0.3048], ["O", "2i", 0.2659, 0.3739, 0.6517], ["O", "2i", 0.272, 0.3274, 0.3128], ["O", "2i", 0.3786, 0.5816, 0.8685], ["O", "2i", 0.4524, 0.7779, 0.2303], ["O", "2i", 0.449, 0.0245, 0.1499], ["N", "2i", 0.1016, 0.6934, 0.3462], ["N", "2i", 0.1192, 0.2382, 0.2472], ["N", "2i", 0.2662, 0.4429, 0.7905], ["N", "2i", 0.2725, 0.9842, 0.4893], ["N", "2i", 0.3287, 0.7152, 0.5421], ["N", "2i", 0.372, 0.876, 0.1705]], "relaxed_in": "r²SCAN+rVV10", "starting_structure": "a measured one from the Crystallography Open Database"}, "ground_state": {"method": "r²SCAN+rVV10", "program": "dft", "energy_above_hull_meV_per_atom": 537, "band_gap_eV": 1.9, "magnetic_order": "none"}, "notes_on_the_results": {"notes": ["Spin–orbit coupling doesn't change the gap in r²SCAN on this structure, and so is taken not to change HSE06's."]}, "run_times": {"this_property": ["HSE06 single point with band energies (50 atoms, 18 k-points, bands at 9 k-points): 33 s on 16 vCPUs (AMD EPYC).", "r²SCAN single point, 2 runs (50 atoms): 8 s (18 k-points) and 18 s (96 k-points) on 16 vCPUs (AMD EPYC).", "r²SCAN single point with band energies, 2 runs (50 atoms, 18 k-points): 13 s (bands at 106 k-points) and 52 s (bands at 62 k-points) on 16 vCPUs.", "r²SCAN+SOC single point with band energies (50 atoms, 18 k-points, with a search for the band edges over many further k-points): 36 s on 16 vCPUs (Intel Xeon).", "Together these used 43 vCPU-minutes.", "Of these, the runs added for a study of the band edges with spin–orbit coupling (methods run: r²SCAN, r²SCAN+SOC) used 34 vCPU-minutes.", "A calculation may also rest on runs that weren't added for it."]}}